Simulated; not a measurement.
{"formula": "Ba2FeInO6", "space_group": "Fm-3m", "property": "magnetic ground state among collinear orders", "method": {"name": "r²SCAN+U (U = 2.5 eV on Fe)", "program": "dft", "known_error": "On oxides and halides with a U in our tests, it told rightly whether a magnet has a net moment or is an antiferromagnet in 158 of 184, missed measured ordered moments by 0.3 μB on average, and gave an order to 10 of 11 that really have none. Its competing phases and elements may have used any of our builds. Put on one zero, their energies agreed within 0.13 meV per atom in nine of ten, but about one magnetic run in fifty ended in another state."}, "notes": ["The moments are spins alone, and a site's is that within a sphere whose radius is about 0.4 of its atom's shortest bond.", "Moments that are too large can reverse the polarisation's sign, as they do in iron."], "caution": "Some of these results are doubtful; see the notes after them.", "values": {"magnetic_order": "ferromagnetic", "kind_of_order_is_decided_in_this_method": true, "net_moment_μB_per_formula_unit": 3.29, "magnetisation_T": 0.29, "site_moments_μB": {"Fe": 3.06}, "spin_polarisation_at_fermi_level_percent": -58, "list_of_orders": [{"order": "parallel spins", "energy_meV_per_magnetic_atom": 0}, {"order": "spins opposed in 1/4 of the Fe–Fe pairs at 5.74 Å", "energy_meV_per_magnetic_atom": 19.0}, {"order": "spins opposed in half of the Fe–Fe pairs at 5.74 Å", "energy_meV_per_magnetic_atom": 39}, {"order": "spins opposed in 2/3 of the Fe–Fe pairs at 5.74 Å", "energy_meV_per_magnetic_atom": 46}]}, "structure": {"cell": {"a": 8.113}, "sites": [["Ba", "8c", 0.25, 0.25, 0.25], ["Fe", "4a", 0, 0, 0], ["In", "4b", 0.5, 0.5, 0.5], ["O", "24e", 0.235, 0, 0]], "relaxed_in": "r²SCAN+U (U = 2.5 eV on Fe)", "starting_structure": "a calculated one from the Alexandria database"}, "ground_state": {"method": "r²SCAN+U", "program": "dft", "energy_above_hull_meV_per_atom": 45}, "notes_on_the_results": {"notes": ["By their coarse meshes of k-points, the list's energies can be several meV off.", "The polarisation is averaged over about 0.1 eV, and is negative since it favours the minority spin.", "This is the lowest state found from nine collinear starts. The list's distances and energies, per Fe, are from rougher runs with fewer k-points, on the structure relaxed from parallel spins. With the two compared states relaxed and with the full k-points, the best other state of short period (spins opposed in half of the pairs at 5.74 Å) lies 32 meV per Fe higher. An order that turns over less often, as with two layers up and two down, or unevenly, as with one spin in four, lies closer to parallel spins, at +22 meV per Fe with the full k-points, but isn't counted as the best other state. The list leaves out the state without moments, which lies at +2742.", "The electrons with a U may settle in several states, and this is the lowest that a search found in this cell.", "It isn't a half-metal: the minority spin has a gap of 1.80 eV, but the Fermi level lies 0.06 eV below it.", "The crystal comes out as a metal with its U, which suits insulators: a U favours moments, and an order of charges or orbitals that would open a gap can be missed."]}}